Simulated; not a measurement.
{"formula": "Ta2FeRu5B2", "space_group": "P4/mbm", "property": "Bader charges", "method": {"name": "r²SCAN, with Bader's analysis of the density", "program": "our DFT code", "known_error": "In our tests on over 100 crystals, our DFT code's and VASP's mean charges of an element differed by 0.01 e in the median, and by about 0.3 e at most, in perchlorates, where our DFT code's match a calculation with all the electrons."}, "notes": ["Sites are numbered by element in the order of the structure's list, and are given only where an element's atoms differ by 0.05 e or more.", "A Bader charge is not an oxidation state: in a salt it's usually smaller, and in an alloy it also counts how the atoms share the space.", "Our own script averages the atoms' charges, and gives any maximum of the density on a bond between two like atoms of a non-metal or metalloid to those atoms.", "Electrons between the atoms, as in an electride, count as an atom's unless the density has a maximum there.", "The values leave out spin–orbit coupling.", "The remaining notes are on the crystal's structure and ground state.", "r²SCAN can give a metal moments that are too large, or that the real one lacks, and can choose the wrong order."], "values": {"mean_charges_e": {"Ta": 1.48, "Fe": 0.5, "Ru": -0.57, "B": -0.29}, "charges_of_unlike_sites_e": {"Ru1": -0.52, "Ru2": -0.59}, "mean_basin_volumes_Å3": {"Ta": 12.8, "Fe": 10.3, "Ru": 15.3, "B": 7.1}}, "structure": {"cell": {"a": 9.202, "c": 2.99}, "sites": [["Ta", "4g", 0.1767, 0.6767, 0], ["Fe", "2a", 0, 0, 0], ["Ru", "2c", 0, 0.5, 0.5], ["Ru", "8j", 0.0716, 0.2139, 0.5], ["B", "4g", 0.375, 0.875, 0]], "relaxed_in": "r²SCAN", "starting_structure": "a calculated one from the Alexandria database"}, "ground_state": {"method": "r²SCAN", "program": "our DFT code", "energy_above_hull_meV_per_atom": 0, "magnetic_order": "antiferromagnetic"}, "run_times": {"this_property": ["Our DFT code, r²SCAN single point with Bader charges (20 atoms, 352 k-points, spin-polarised): 62 s on 16 vCPUs (Intel Xeon)."]}}